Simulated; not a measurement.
{"guest": "F", "face": "Al₃Sc(111)", "about": "F on the face and between the atoms under it. That bears on whether it gathers at the face of a growing film of Al3Sc, or is buried in it. The face was cut from the crystal with a = 4.09 Å, with Al and Sc outermost.", "coverage": "4 F atoms in the cell, or 4.6 on each nm². One goes under the face while the others stay on their sites.", "method": "Plane-wave PAW DFT in VASP 6.6.1, with its usual datasets at 450 eV. rev-vdW-DF2 made the structures, from the proposals of the learned potential PET-MAD. RPBE, BEEF-vdW and r²SCAN+rVV10 are single points on those, with all lengths scaled to each one's own lattice. The face is an ideal one, in a small cell with no other defect, and energies are electronic unless they say otherwise. The slab is Al54Sc18, 12.0 Å thick with its lowest 24 atoms held, in a cell of 0.87 nm² by 25.3 Å. Its k-mesh is 2×2 shifted for structures and 4×4 shifted for energies, which are extrapolated from a Gaussian smearing of 0.2 eV, and have a dipole correction. The slab's runs have no spin, and each state was tested for a magnet from one start in rev-vdW-DF2. Against rev-vdW-DF2's, lengths are +1.1% in RPBE, +0.1% in BEEF-vdW, -0.3% in r²SCAN+rVV10. A depth is measured from the surface that a ball of radius 4 Å traces as it rolls over the film's nuclei. An atom is on the face where that is negative, shallow down to 2.15 Å, and deep from there to 4.3 Å.", "search": "PET-MAD relaxed 64 layers on the lone atom's sites, and DFT 3 of them. The layer is the lowest whose atoms all stay apart and on the face. The atom that goes under is PET-MAD's most weakly bound, among those whose removal moves no other by over 0.9 Å, if there are any. PET-MAD relaxed 480 starts of that atom, on the face and under it, and found 124 minima that leave the other atoms on their sites. DFT relaxed the lowest few of each zone, and also started in up to three shallow holes where PET-MAD has no minimum. A zone's state is the lowest that ended there. Any structure in which whole planes of the film had slid was set aside, even if lower, since these values are for the unfaulted film. PET-MAD then tried 96 bands between near minima, and 48 pushes of the atom. A top is the highest saddle that DFT converged on the lowest route that was found between two states, and was followed down on both sides. A route may begin at any site on the face whose depth is less than −0.8 Å, since moves along the face are taken to be easier. A lower state or route may exist, and a hop this near the face needn't have the bulk's barrier. Last, as a test, each buried state with a film atom over 0.6 Å off its clean site was shaken at random, by about 0.08 Å an atom, and relaxed again. One such shake can miss an unstable state.", "known_errors": ["Our check against measurements, mostly quoted ones, had only lone atoms in pure metals, with no halogen and only two on a lattice site. It added the interstitials' zero-point energies. For the deepest H's energy against the enthalpy of solution in the bulk, in 14 cases (H), rev-vdW-DF2 was off by a mean 0.11 eV (24% of their mean size), and by 21% in the changes between them, which met our mark. The first figure is 42% in RPBE, 52% in BEEF-vdW and 23% in r²SCAN+rVV10. For the face's state against the deepest, beside the enthalpy of segregation, in 15 cases (C, S, Si and H), rev-vdW-DF2 was off by a mean 0.29 eV (23% of their mean size), and by 56% in the changes between them, which missed our mark. The first figure is 25% in RPBE, 25% in BEEF-vdW and 30% in r²SCAN+rVV10. Those on a lattice site were off by 0.70 eV (50%) and 0.75 eV (79%), against measurements that we had marked beforehand as weak.", "For the barriers against measured ones, most of which are of diffusion in the bulk and were set beside the inner hop's, in 15 cases (C, H, N and O), rev-vdW-DF2 was off by a mean 0.24 eV (18% of their mean size), and by 34% in the changes between them, which missed our mark. The first figure is 17% in RPBE, 19% in BEEF-vdW and 19% in r²SCAN+rVV10.", "In random samples, the differences between a case's states and tops moved by a mean 0.01 eV (1% of their mean size) and at most 0.10 eV, in 174 cases, with two more k-points each way in rev-vdW-DF2. Lone atoms' formation energies then moved by a mean 0.01 eV (1% of their mean size) and at most 0.14 eV, in 171 cases. The Bader charges' grid wasn't tested.", "Our DFT code, a second code with its own datasets, differed on the energies between states and tops by a mean 0.02 eV (1% of their mean size) and at most 0.14 eV, in 122 cases, and in r²SCAN+rVV10 by a mean 0.02 eV (1% of their mean size) and at most 0.15 eV, in 122 cases. It didn't repeat the formation energies.", "On lattice sites, a larger slab moved those differences in rev-vdW-DF2 by a mean 0.11 eV (13% of their mean size) and at most 0.53 eV, in 18 cases, and the formation energies by a mean 0.09 eV (5% of their mean size) and at most 0.59 eV, in 20 cases.", "Between the atoms, a larger slab moved those differences in rev-vdW-DF2 by a mean 0.08 eV (4% of their mean size) and at most 0.37 eV, in 9 cases, and the formation energies by a mean 0.05 eV (4% of their mean size) and at most 0.20 eV, in 9 cases.", "With three times the starts, on the same potential, 1 of 119 states and 1 of 15 tops were new or over 0.05 eV lower."], "states": {"on the face": {"mean_formation_energy_eV": {"from": "HF less ½ H2, in the gas", "rev-vdW-DF2": -1.8, "RPBE": -1.49, "BEEF-vdW": -1.77, "r²SCAN+rVV10": -1.94, "range": "0.45 eV, 26% of their mean size", "signs": "agree"}, "in_rev-vdW-DF2": {"depth_Å": -1.58, "height_over_the_clean_face's_outermost_atoms_Å": 1.19, "nearest_neighbours_Å": {"Al": [1.82], "Sc": [2.16]}, "nearest_other_guest_Å": 2.54, "bader_charge_e": -0.89, "largest_move_of_a_film_atom_Å": 0.41, "strain_energy_of_the_film_without_its_guests_on_the_structures_mesh_eV": 0.95, "wavenumbers_cm-1": "158 275 390", "it_and_its_neighbours_Å": "F 0.00 0.00 1.19; Al 1.27 -0.34 -0.07; Sc -1.30 1.18 -0.07; F -4.98 -0.74 1.21; F -0.10 2.54 1.10; F 0.03 -3.62 1.25"}}, "shallow": {"energy_over_that_on_the_face_eV": {"rev-vdW-DF2": 1.27, "RPBE": 1.44, "BEEF-vdW": 1.4, "r²SCAN+rVV10": 1.43, "range": "0.17 eV, 12% of their mean size", "signs": "agree"}, "in_rev-vdW-DF2": {"depth_Å": 0.21, "height_over_the_clean_face's_outermost_atoms_Å": -0.36, "nearest_neighbours_Å": {"Al": [1.93, 2.02], "Sc": [2.27, 2.32], "F": [2.36]}, "nearest_other_guest_Å": 2.36, "bader_charge_e": -1.02, "largest_move_of_a_film_atom_Å": 0.91, "strain_energy_of_the_film_without_its_guests_on_the_structures_mesh_eV": 1.5, "wavenumbers_cm-1": "174 268 351", "it_and_its_neighbours_Å": "F 0.00 0.00 -0.36; Al 1.50 -0.45 0.77; Al -1.71 1.07 -0.14; Sc -1.18 -1.92 -0.09; Sc 0.31 0.81 -2.52; F 0.13 -1.20 1.67; F -4.91 1.83 1.31; F 4.00 -3.23 1.24"}}, "deep": {"energy_over_that_on_the_face_eV": {"rev-vdW-DF2": 2.24, "RPBE": 2.38, "BEEF-vdW": 2.43, "r²SCAN+rVV10": 2.46, "range": "0.22 eV, 9% of their mean size", "signs": "agree"}, "in_rev-vdW-DF2": {"depth_Å": 2.87, "height_over_the_clean_face's_outermost_atoms_Å": -3.22, "nearest_neighbours_Å": {"Al": [1.96, 1.98, 2.01], "Sc": [2.22]}, "nearest_other_guest_Å": 5.51, "bader_charge_e": -1.11, "largest_move_of_a_film_atom_Å": 0.36, "strain_energy_of_the_film_without_its_guests_on_the_structures_mesh_eV": 1.45, "wavenumbers_cm-1": "207 267 279", "it_and_its_neighbours_Å": "F 0.00 0.00 -3.22; Al 0.12 -0.34 -5.14; Al -1.77 -0.28 -2.37; Al 1.14 1.35 -2.25; Sc 0.97 -1.80 -2.36; F -4.36 -0.63 1.29; F -0.44 3.02 1.37; F 0.69 -3.52 1.39"}}}, "doubts": ["Some of these results are doubtful; see the notes after them."], "notes_on_the_results": {"doubts": ["The shallow state isn't the lowest that was found. A structure with a further guest on another site lies 0.07 eV lower, in rev-vdW-DF2 on the structures' mesh, and such structures weren't sought for themselves.", "The top before the shallow state may be too high, as another route couldn't be settled in DFT. The search hadn't ended after 170 DFT calculations."]}, "run_times": ["rev-vdW-DF2 single points on a crystal at several volumes in VASP (4 atoms): 396 s on 16 vCPUs (AMD EPYC).", "RPBE single points on a crystal at several volumes in VASP (4 atoms): 30 s on 16 vCPUs (AMD EPYC).", "BEEF-vdW single points on a crystal at several volumes in VASP (4 atoms): 408 s on 16 vCPUs (AMD EPYC).", "r²SCAN+rVV10 single points on a crystal at several volumes in VASP (4 atoms): 170 s on 16 vCPUs (AMD EPYC).", "a search with the learned potential PET-MAD, 9 runs (72 to 76 atoms): 20 to 6,887 s each on 16 vCPUs (AMD EPYC, Intel Xeon).", "rev-vdW-DF2 relaxation of a slab in VASP, with the learned potential PET-MAD choosing the steps, 27 runs (72 to 76 atoms): 342 to 1,696 s each on 16 vCPUs (AMD EPYC, Intel Xeon).", "rev-vdW-DF2 single point on a slab in VASP, with Bader's charges by critic2, 9 runs (72 to 76 atoms): 492 to 1,082 s each on 16 vCPUs (AMD EPYC, Intel Xeon).", "RPBE, BEEF-vdW and r²SCAN+rVV10 single points on a slab in VASP, 6 runs (72 to 76 atoms): 3,068 to 5,348 s each on 16 vCPUs (AMD EPYC, Intel Xeon).", "rev-vdW-DF2 test for spin in VASP (72 atoms): 769 s on 16 vCPUs (AMD EPYC).", "rev-vdW-DF2 test for spin, force constants of a guest, and single point without it in VASP, 5 runs (76 atoms): 1,291 to 2,684 s each on 16 vCPUs (AMD EPYC, Intel Xeon).", "rev-vdW-DF2 search for a saddle in VASP, with the learned potential PET-MAD choosing the steps, 8 runs (76 atoms): 648 to 2,011 s each on 16 vCPUs (AMD EPYC, Intel Xeon).", "rev-vdW-DF2 relaxations from a saddle's two sides in VASP, with the learned potential PET-MAD choosing the steps, 3 runs (76 atoms): 1,070 to 1,803 s each on 16 vCPUs (AMD EPYC).", "rev-vdW-DF2 band between two minima in VASP, with the learned potential PET-MAD choosing the steps, 2 runs (76 atoms): 8,198 to 14,976 s each on 32 vCPUs (AMD EPYC, Intel Xeon).", "rev-vdW-DF2 relaxation of a molecule, and its single points in four functionals, in VASP, 2 runs (2 atoms): 132 to 278 s each on 16 vCPUs (AMD EPYC, Intel Xeon)."]}